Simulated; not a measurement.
{"material": "Ni₃Si on 6H-SiC(0001)", "family": "contacts to silicon carbide", "design": {"semiconductor": "6H-SiC", "face": "(0001)", "contact": "Ni3Si"}, "name": "Ni₃Si on 6H-SiC(0001)", "semiconductor": "6H-SiC", "semiconductor_face": "(0001)", "contact": "Ni3Si", "contact_structure": "Cu₃Au type", "contact_space_group": "Pm-3m", "spin": "none, so any magnetic order is left out", "terminating_element": null, "segregated_element": null, "method": "Periodic cells of alternating semiconductor and contact, each with two interfaces and its own orientation of the contact, which takes the strain. The learned potential PET-MAD chose each cell's endings and arrangement. Our DFT code then relaxed all but the semiconductor's middle in r²SCAN (PAW, 480 eV). A barrier joins r²SCAN's Fermi level to the bulk's HSE06 band edges through the electrostatic potential in that middle, with spin–orbit coupling in the valence edge. It is the named face's, and the interface energy is the mean of that face's and the opposite one's. The interface energy is against the bulk semiconductor and the strained contact, whose strain energy is the learned potential's, at the chemical potentials given, which are in the middle of any range that is left free, and against the pure element for any added atoms. That with no reservoir has each cell at the potentials that favour it least, of those that the two crystals allow. A relaxation has settled once its forces are under 0.12 eV/Å and the next step promises under 0.03 eV, or once they are under 0.35 eV/Å and two steps have gained under 0.03 eV.", "check_against_measurements": {"summary": "This method failed its comparison with measurements on such contacts. Against 8 published barriers of cleanly laid or reacted contacts on bare 6H-SiC, it was 0.39 eV off (root mean square), and 0.18 eV too high on average. Seven more, on oxygen-covered 3C-SiC, were 0.71 eV too low. Over all 15, the difference between two contacts was 0.51 eV off, which is worse than the 0.41 eV of predicting none, and had the right sign in only 12 of 23 pairs that differ by 0.2 eV or more. Most compounds, and interface energies, are unchecked. The calculated gaps are 0.11 to 0.14 eV under the measured ones in Hara's thesis (Kyoto University). So these values are this method's, and aren't known to be a real contact's.", "properties": {}}, "notes": ["with one cell, the barrier is that of the arrangement found, and another search could give a different one", "on this polar face the barrier is rough, as the potential's slope in the semiconductor's middle is followed in a straight line to the face", "every interface is clean and at 0 K; the search lets the outer 3 to 4 Å of each crystal mix, which for a reactive metal can take up most or all of the contact, as that may be only 11 Å thick", "the search is short and can miss the lowest arrangement, and the barriers have no image lowering or band bending", "the k-mesh is shifted to leave out the zone's centre, so states at a band's very edge aren't sampled; a negative barrier means that the Fermi level lies in the band, and its size is rough", "VASP supplied the band edges' small steps from the k-mesh to the true extrema, and the spin–orbit shift", "the search could add or remove outer atoms, so the element that meets the contact needn't be the one that usually ends this face"], "electron_barrier_eV": 1.35, "hole_barrier_eV": 1.56, "hse06_band_gap_eV": 2.91, "interface_energy_J_per_m2": 1.58, "interface_energy_with_no_reservoir_J_per_m2": 1.97, "values_are": "means over the cells", "cells_without_a_result": 0, "barrier_standard_error_eV": 0.27, "barrier_standard_error_is": "from the 0.27 eV by which such a contact's cells usually scatter", "chemical_potentials_against_the_elements_eV": {"Si": -0.36, "C": -0.36, "Ni": -0.46}, "cells": [{"contact_face": "(111)", "contact_strains_percent": [-4.1, -4.1], "area_angstrom2": 57.4, "formula": "C63Ni60Si91", "electron_barrier_eV": 1.35, "hole_barrier_eV": 1.56, "interface_energy_J_per_m2": 1.58, "rough_electron_barrier_at_the_opposite_face_eV": 0.77, "k_mesh": [4, 4, 1], "largest_force_eV_per_angstrom": 0.11, "relaxation_settled": true, "thickest_mixed_layer_angstrom": 0.9, "contact_atoms": 79, "contact_atoms_over_3.6_angstrom_from_the_semiconductors": 47, "structure_from_the_learned_potential": {"lattice_angstrom": [[-1.538, 7.993, 0.0], [-6.153, -5.329, 0.0], [-1.944, 0.042, 38.868]], "species": ["Si", "Si", "Ni", "Ni", "Ni", "Si", "Ni", "Ni", "Ni", "Ni", "Ni", "Ni", "Si", "Ni", "Ni", "Ni", "Ni", "Ni", "Ni", "Ni", "Ni", "Si", "Si", "Si", "Si", "Si", "Si", "Si", "C", "C", "C", "C", "C", "C", "C", "Si", "Si", "Si", "Si", "Si", "Si", "Si", "C", "C", "C", "C", "C", "C", "C", "Si", "Si", "Si", "Si", "Si", "Si", "Si", "C", "C", "C", "C", "C", "C", "C", "Si", "Si", "Si", "Si", "Si", "Si", "Si", "C", "C", "C", "C", "C", "C", "C", "Si", "Si", "Si", "Si", "Si", "Si", "Si", "C", "C", "C", "C", "C", "C", "C", "Si", "Si", "Si", "Si", "Si", "Si", "Si", "C", "C", "C", "C", "C", "C", "C", "Si", "Si", "Si", "Si", "Si", "Si", "Si", "C", "C", "C", "C", "C", "C", "C", "Si", "Si", "Si", "Si", "Si", "Si", "Si", "C", "C", "C", "C", "C", "C", "C", "Si", "Si", "Si", "Si", "Si", "Si", "Si", "C", "C", "C", "C", "C", "C", "C", "Si", "Si", "Si", "Si", "Si", "Si", "Si", "Ni", "Ni", "Ni", "Ni", "Ni", "Ni", "Ni", "Si", "Si", "Si", "Si", "Si", "Ni", "Ni", "Ni", "Ni", "Ni", "Ni", "Ni", "Ni", "Si", "Ni", "Si", "Si", "Ni", "Ni", "Ni", "Si", "Si", "Si", "Ni", "Ni", "Ni", "Ni", "Ni", "Ni", "Ni", "Ni", "Ni", "Si", "Si", "Si", "Ni", "Ni", "Ni", "Ni", "Ni", "Ni", "Ni", "Ni", "Ni", "Si", "Si", "Si", "Ni", "Ni", "Ni", "Ni", "Ni", "Ni"], "cartesian_positions_angstrom": [[-6.085, 0.97, -15.775], [-3.034, -2.564, -15.727], [-5.374, -3.005, -15.822], [-2.286, -0.321, -15.819], [-6.12, -5.214, -15.772], [-1.504, 1.898, -15.691], [-6.891, -1.231, -15.763], [-2.261, 5.883, -15.693], [-3.813, 1.43, -15.689], [-4.564, -0.811, -15.695], [-3.053, 3.661, -15.653], [-5.377, 3.219, -15.616], [-1.113, -0.62, -13.912], [-4.311, -2.475, -13.694], [-6.536, 1.962, -13.653], [-5.867, -0.361, -13.65], [-1.656, 3.23, -13.626], [-6.214, -3.934, -13.622], [-3.296, 5.158, -13.57], [-3.313, -0.024, -13.587], [-4.174, 2.629, -13.559], [-1.447, 5.777, -12.37], [-5.889, 3.659, -12.353], [-1.87, 1.219, -12.353], [-6.037, -2.028, -12.281], [-4.766, 0.962, -12.264], [-3.025, -1.685, -12.182], [-3.08, 3.614, -12.035], [-1.527, 6.17, -10.461], [-1.578, 0.916, -10.453], [-6.123, 3.565, -10.432], [-6.134, -1.813, -10.4], [-4.641, 0.893, -10.387], [-3.07, -1.759, -10.346], [-3.081, 3.564, -10.233], [-1.512, -0.876, -9.811], [-6.156, -3.578, -9.793], [-6.172, 1.782, -9.793], [-4.626, -0.884, -9.751], [-1.507, 4.433, -9.723], [-3.096, 1.76, -9.717], [-4.632, 4.456, -9.7], [-1.525, -0.886, -7.909], [-6.157, -3.563, -7.897], [-6.161, 1.781, -7.898], [-4.62, -0.887, -7.874], [-3.084, 1.765, -7.853], [-1.522, 4.44, -7.856], [-4.626, 4.449, -7.842], [-6.154, -5.33, -7.242], [-3.07, -0.012, -7.235], [-3.071, 5.335, -7.234], [-1.536, 2.656, -7.231], [-4.63, -2.663, -7.227], [-6.149, 0.01, -7.227], [-4.624, 2.662, -7.227], [-4.623, -2.664, -5.343], [-6.151, 0.005, -5.343], [-3.074, -0.007, -5.348], [-4.619, 2.663, -5.343], [-0.001, -0.001, -5.352], [-1.538, 2.662, -5.346], [-3.076, 5.332, -5.348], [-6.156, -3.555, -4.714], [-1.537, 4.441, -4.717], [-4.615, -0.888, -4.714], [-6.156, 1.778, -4.713], [-1.537, -0.888, -4.714], [-3.077, 1.773, -4.717], [-4.617, 4.442, -4.718], [-6.153, -3.553, -2.831], [-1.538, 4.441, -2.831], [-4.615, -0.888, -2.831], [-6.153, 1.776, -2.831], [-1.538, -0.888, -2.831], [-3.077, 1.776, -2.831], [-4.615, 4.441, -2.831], [-1.538, 0.888, -2.204], [-3.077, 3.553, -2.204], [-6.153, -1.776, -2.204], [-1.538, 6.217, -2.204], [-3.077, -1.776, -2.204], [-4.615, 0.888, -2.204], [-6.153, 3.553, -2.204], [-1.538, 0.888, -0.317], [-3.077, 3.553, -0.317], [-6.153, -1.776, -0.317], [-1.538, 6.217, -0.317], [-3.077, -1.776, -0.317], [-4.615, 0.888, -0.317], [-6.153, 3.553, -0.317], [-4.615, -2.664, 0.314], [-6.153, 0.0, 0.314], [-3.077, 0.0, 0.314], [-4.615, 2.664, 0.314], [0.0, 0.0, 0.314], [-1.538, 2.664, 0.314], [-3.077, 5.329, 0.314], [-4.615, -2.664, 2.206], [-6.153, 0.0, 2.206], [-3.077, 0.0, 2.206], [-4.615, 2.664, 2.206], [0.0, 0.0, 2.206], [-1.538, 2.664, 2.206], [-3.077, 5.329, 2.206], [-1.538, 0.888, 2.831], [-3.077, 3.553, 2.831], [-6.153, -1.776, 2.831], [-1.538, 6.217, 2.831], [-3.077, -1.776, 2.831], [-4.615, 0.888, 2.831], [-6.153, 3.553, 2.831], [-1.541, 0.89, 4.722], [-3.078, 3.55, 4.723], [-6.154, -1.774, 4.719], [-1.537, 6.221, 4.722], [-3.074, -1.78, 4.721], [-4.614, 0.888, 4.721], [-6.153, 3.555, 4.72], [-6.154, -3.55, 5.342], [-1.542, 4.442, 5.343], [-4.611, -0.89, 5.342], [-6.15, 1.781, 5.347], [-1.539, -0.886, 5.349], [-3.08, 1.774, 5.356], [-4.614, 4.437, 5.352], [-6.156, -3.549, 7.225], [-4.609, -0.891, 7.227], [-1.545, 4.446, 7.232], [-6.147, 1.786, 7.24], [-1.539, -0.883, 7.242], [-4.614, 4.437, 7.251], [-3.081, 1.772, 7.257], [-6.147, 0.0, 7.83], [-1.536, 2.665, 7.858], [-7.69, 2.675, 7.861], [-3.082, 5.339, 7.864], [-4.621, -2.666, 7.862], [-3.079, -0.009, 7.885], [-4.612, 2.666, 7.897], [-6.148, -0.012, 9.711], [-6.142, -5.307, 9.753], [-4.632, -2.672, 9.746], [-1.532, 2.671, 9.756], [-3.098, 5.353, 9.773], [-3.088, -0.021, 9.803], [-4.611, 2.659, 9.84], [-1.533, 4.46, 10.309], [-6.181, 1.74, 10.387], [-3.042, 1.758, 10.422], [-4.646, -0.919, 10.429], [-1.505, -0.847, 10.442], [-4.646, 4.462, 10.434], [-6.161, -3.546, 10.469], [-2.774, 5.269, 12.095], [-6.59, 0.745, 12.486], [-2.329, 1.534, 12.608], [-0.772, -0.38, 12.678], [-5.01, -1.179, 12.687], [-5.142, 4.801, 12.687], [-6.051, -3.392, 12.729], [-1.155, 3.794, 12.834], [-4.41, 0.943, 12.894], [-6.205, 2.851, 12.957], [-3.558, 3.317, 12.962], [-2.789, -1.05, 12.997], [-1.688, 5.042, 14.699], [-4.749, 2.365, 14.797], [-3.212, 0.568, 14.858], [-6.261, -2.06, 14.864], [-2.421, 2.81, 14.874], [-3.948, -1.669, 14.911], [-7.056, 1.896, 14.895], [-4.76, -3.851, 14.914], [-0.904, 1.02, 14.783], [-1.638, -1.189, 15.0], [-5.547, 0.113, 15.03], [-3.983, 4.62, 15.102], [-4.226, -0.29, 16.965], [-5.774, -4.744, 16.958], [-2.675, 4.156, 16.956], [-1.913, 6.369, 16.999], [-3.451, 1.933, 16.942], [-4.999, -2.518, 16.982], [-6.55, -0.735, 16.95], [-1.929, 0.169, 16.978], [-5.003, 3.695, 16.983], [-5.76, 1.491, 16.968], [-1.14, 2.371, 16.939], [-2.698, -2.057, 17.041], [-6.785, 0.589, 19.026], [-2.168, 1.488, 18.999], [-3.711, -2.975, 19.058], [-2.936, -0.734, 19.042], [-6.021, 2.811, 19.05], [-1.396, 3.694, 19.023], [-2.937, 5.464, 19.045], [-4.482, 1.041, 19.021], [-6.012, -3.413, 19.021], [-0.635, -0.298, 19.03], [-3.716, 3.253, 19.012], [-5.243, -1.186, 19.002], [-1.654, -1.194, 21.086], [-4.732, 2.377, 21.102], [-6.263, -2.055, 21.05], [-5.509, 0.162, 21.071], [-0.882, 1.046, 21.072], [-3.969, 4.585, 21.114], [-3.958, -1.626, 21.061], [-7.041, 1.942, 21.104], [-2.431, 2.823, 21.034], [-3.182, 0.603, 21.038], [-4.743, -3.841, 21.138], [-1.642, 5.04, 21.083]]}, "structure_relaxed_in_r2scan": {"lattice_angstrom": [[-1.538, 7.993, 0.0], [-6.153, -5.329, 0.0], [-1.926, 0.054, 38.892]], "species": ["Si", "Si", "Ni", "Ni", "Ni", "Si", "Ni", "Ni", "Ni", "Ni", "Ni", "Ni", "Si", "Ni", "Ni", "Ni", "Ni", "Ni", "Ni", "Ni", "Ni", "Si", "Si", "Si", "Si", "Si", "Si", "Si", "C", "C", "C", "C", "C", "C", "C", "Si", "Si", "Si", "Si", "Si", "Si", "Si", "C", "C", "C", "C", "C", "C", "C", "Si", "Si", "Si", "Si", "Si", "Si", "Si", "C", "C", "C", "C", "C", "C", "C", "Si", "Si", "Si", "Si", "Si", "Si", "Si", "C", "C", "C", "C", "C", "C", "C", "Si", "Si", "Si", "Si", "Si", "Si", "Si", "C", "C", "C", "C", "C", "C", "C", "Si", "Si", "Si", "Si", "Si", "Si", "Si", "C", "C", "C", "C", "C", "C", "C", "Si", "Si", "Si", "Si", "Si", "Si", "Si", "C", "C", "C", "C", "C", "C", "C", "Si", "Si", "Si", "Si", "Si", "Si", "Si", "C", "C", "C", "C", "C", "C", "C", "Si", "Si", "Si", "Si", "Si", "Si", "Si", "C", "C", "C", "C", "C", "C", "C", "Si", "Si", "Si", "Si", "Si", "Si", "Si", "Ni", "Ni", "Ni", "Ni", "Ni", "Ni", "Ni", "Si", "Si", "Si", "Si", "Si", "Ni", "Ni", "Ni", "Ni", "Ni", "Ni", "Ni", "Ni", "Si", "Ni", "Si", "Si", "Ni", "Ni", "Ni", "Si", "Si", "Si", "Ni", "Ni", "Ni", "Ni", "Ni", "Ni", "Ni", "Ni", "Ni", "Si", "Si", "Si", "Ni", "Ni", "Ni", "Ni", "Ni", "Ni", "Ni", "Ni", "Ni", "Si", "Si", "Si", "Ni", "Ni", "Ni", "Ni", "Ni", "Ni"], "cartesian_positions_angstrom": [[-6.094, 0.973, -15.768], [-3.033, -2.57, -15.736], [-5.375, -3.005, -15.839], [-2.292, -0.327, -15.82], [-6.123, -5.209, -15.783], [-1.512, 1.891, -15.69], [-6.897, -1.237, -15.754], [-2.265, 5.883, -15.683], [-3.818, 1.422, -15.688], [-4.578, -0.824, -15.718], [-3.058, 3.652, -15.656], [-5.381, 3.219, -15.618], [-1.1, -0.605, -13.918], [-4.319, -2.472, -13.702], [-6.534, 1.976, -13.64], [-5.867, -0.358, -13.646], [-1.674, 3.209, -13.627], [-6.199, -3.929, -13.61], [-3.268, 5.177, -13.568], [-3.299, -0.029, -13.575], [-4.194, 2.638, -13.54], [-1.433, 5.791, -12.362], [-5.89, 3.665, -12.332], [-1.858, 1.217, -12.352], [-6.056, -2.03, -12.283], [-4.76, 0.964, -12.265], [-3.034, -1.712, -12.189], [-3.095, 3.632, -12.043], [-1.525, 6.173, -10.45], [-1.574, 0.921, -10.445], [-6.12, 3.565, -10.416], [-6.134, -1.814, -10.398], [-4.641, 0.894, -10.386], [-3.073, -1.761, -10.345], [-3.08, 3.566, -10.236], [-1.516, -0.875, -9.818], [-6.151, -3.575, -9.793], [-6.166, 1.782, -9.793], [-4.626, -0.884, -9.762], [-1.507, 4.434, -9.728], [-3.095, 1.764, -9.724], [-4.631, 4.456, -9.7], [-1.524, -0.884, -7.904], [-6.156, -3.564, -7.888], [-6.16, 1.78, -7.887], [-4.618, -0.887, -7.873], [-3.084, 1.766, -7.85], [-1.52, 4.438, -7.852], [-4.623, 4.451, -7.835], [-6.152, -5.33, -7.245], [-3.07, -0.011, -7.243], [-3.068, 5.336, -7.242], [-1.535, 2.656, -7.238], [-4.628, -2.663, -7.233], [-6.147, 0.008, -7.233], [-4.623, 2.663, -7.233], [-4.622, -2.663, -5.342], [-6.15, 0.004, -5.342], [-3.073, -0.006, -5.348], [-4.618, 2.664, -5.342], [0.0, -0.0, -5.348], [-1.538, 2.662, -5.345], [-3.074, 5.332, -5.347], [-6.155, -3.554, -4.716], [-1.536, 4.441, -4.72], [-4.614, -0.888, -4.717], [-6.155, 1.778, -4.716], [-1.536, -0.889, -4.718], [-3.077, 1.774, -4.72], [-4.616, 4.443, -4.721], [-6.153, -3.553, -2.831], [-1.538, 4.441, -2.831], [-4.615, -0.888, -2.831], [-6.153, 1.776, -2.831], [-1.538, -0.888, -2.831], [-3.077, 1.776, -2.831], [-4.615, 4.441, -2.831], [-1.538, 0.888, -2.204], [-3.077, 3.553, -2.204], [-6.153, -1.776, -2.204], [-1.538, 6.217, -2.204], [-3.077, -1.776, -2.204], [-4.615, 0.888, -2.204], [-6.153, 3.553, -2.204], [-1.538, 0.888, -0.317], [-3.077, 3.553, -0.317], [-6.153, -1.776, -0.317], [-1.538, 6.217, -0.317], [-3.077, -1.776, -0.317], [-4.615, 0.888, -0.317], [-6.153, 3.553, -0.317], [-4.615, -2.664, 0.314], [-6.153, 0.0, 0.314], [-3.077, 0.0, 0.314], [-4.615, 2.664, 0.314], [0.0, 0.0, 0.314], [-1.538, 2.664, 0.314], [-3.077, 5.329, 0.314], [-4.615, -2.664, 2.206], [-6.153, 0.0, 2.206], [-3.077, 0.0, 2.206], [-4.615, 2.664, 2.206], [0.0, 0.0, 2.206], [-1.538, 2.664, 2.206], [-3.077, 5.329, 2.206], [-1.538, 0.888, 2.831], [-3.077, 3.553, 2.831], [-6.153, -1.776, 2.831], [-1.538, 6.217, 2.831], [-3.077, -1.776, 2.831], [-4.615, 0.888, 2.831], [-6.153, 3.553, 2.831], [-1.54, 0.888, 4.715], [-3.077, 3.548, 4.715], [-6.153, -1.774, 4.712], [-1.536, 6.22, 4.716], [-3.072, -1.781, 4.715], [-4.613, 0.888, 4.714], [-6.152, 3.554, 4.713], [-6.154, -3.551, 5.339], [-1.54, 4.441, 5.34], [-4.61, -0.89, 5.341], [-6.148, 1.78, 5.347], [-1.537, -0.886, 5.348], [-3.078, 1.773, 5.356], [-4.612, 4.434, 5.35], [-6.154, -3.551, 7.213], [-4.606, -0.893, 7.216], [-1.543, 4.442, 7.22], [-6.144, 1.781, 7.231], [-1.535, -0.883, 7.232], [-4.611, 4.431, 7.238], [-3.078, 1.768, 7.249], [-6.145, -0.005, 7.831], [-1.533, 2.663, 7.858], [-7.685, 2.673, 7.862], [-3.081, 5.338, 7.859], [-4.617, -2.67, 7.853], [-3.077, -0.014, 7.889], [-4.609, 2.659, 7.902], [-6.142, -0.021, 9.702], [-6.132, -5.31, 9.74], [-4.627, -2.68, 9.727], [-1.529, 2.666, 9.743], [-3.096, 5.349, 9.752], [-3.082, -0.029, 9.796], [-4.605, 2.648, 9.837], [-1.532, 4.452, 10.309], [-6.182, 1.73, 10.397], [-3.029, 1.748, 10.427], [-4.642, -0.934, 10.424], [-1.492, -0.847, 10.446], [-4.643, 4.459, 10.422], [-6.156, -3.549, 10.467], [-2.771, 5.247, 12.1], [-6.593, 0.775, 12.506], [-2.359, 1.542, 12.622], [-0.804, -0.392, 12.679], [-5.011, -1.188, 12.67], [-5.146, 4.795, 12.682], [-6.071, -3.378, 12.72], [-1.156, 3.809, 12.827], [-4.42, 0.928, 12.897], [-6.258, 2.87, 12.979], [-3.566, 3.325, 12.982], [-2.791, -1.073, 13.019], [-1.688, 5.036, 14.691], [-4.759, 2.363, 14.79], [-3.214, 0.565, 14.863], [-6.261, -2.057, 14.852], [-2.426, 2.813, 14.894], [-3.955, -1.67, 14.91], [-7.064, 1.898, 14.919], [-4.762, -3.846, 14.917], [-0.908, 1.02, 14.77], [-1.641, -1.188, 15.025], [-5.557, 0.116, 15.04], [-3.982, 4.628, 15.126], [-4.226, -0.287, 16.959], [-5.777, -4.739, 16.963], [-2.673, 4.165, 16.962], [-1.921, 6.376, 17.05], [-3.449, 1.936, 16.973], [-5.005, -2.513, 17.015], [-6.55, -0.723, 16.951], [-1.929, 0.178, 16.987], [-5.005, 3.694, 16.973], [-5.753, 1.496, 16.974], [-1.136, 2.379, 16.937], [-2.705, -2.054, 17.06], [-6.785, 0.594, 19.044], [-2.167, 1.497, 19.005], [-3.715, -2.981, 19.069], [-2.937, -0.731, 19.067], [-6.024, 2.81, 19.075], [-1.395, 3.697, 19.043], [-2.939, 5.461, 19.07], [-4.48, 1.04, 19.034], [-6.013, -3.413, 19.028], [-0.639, -0.297, 19.048], [-3.722, 3.252, 19.011], [-5.24, -1.184, 19.0], [-1.654, -1.192, 21.116], [-4.731, 2.381, 21.124], [-6.259, -2.048, 21.059], [-5.504, 0.167, 21.081], [-0.887, 1.057, 21.072], [-3.972, 4.589, 21.14], [-3.957, -1.623, 21.076], [-7.044, 1.95, 21.136], [-2.433, 2.837, 21.043], [-3.178, 0.613, 21.057], [-4.743, -3.839, 21.164], [-1.64, 5.045, 21.116]]}}], "notes_on_the_results": {"notes": ["the search could add or remove atoms at the chemical potentials given, as if from a reservoir, and the interface energy includes what that gained; had the two crystals been their only source, with pure elements left over, the same cells would give 1.97 J/m², or less if those elements reacted in turn"]}, "run_times": ["structure search with the learned potential PET-MAD, 2 runs (214 to 281 atoms): 1,337 to 1,403 s each on 16 vCPUs (AMD EPYC).", "r²SCAN relaxation in our DFT code (214 atoms): 132 s on 16 vCPUs (AMD EPYC).", "r²SCAN single point in our DFT code (214 atoms): 1,742 s on 16 vCPUs (AMD EPYC)."]}